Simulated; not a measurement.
{"formula": "ZnGa2GeN4", "space_group": "I-42m", "property": "effective masses", "method": {"name": "r²SCAN without spin–orbit coupling or phonons, as the bare bands' conductivity masses, averaged over each edge's carriers at 300 K", "program": "The DFT code and BoltzTraP2 26.3.1", "known_error": "In our tests against HSE06 with spin–orbit coupling, r²SCAN's mean masses were 8% off for the electrons of 12 semiconductors and 13% off for the holes of nine, which were mostly too light."}, "notes": ["A carrier's mass is the harmonic mean over directions.", "The distance to the next band is the least at one k-point, among the states within 0.1 eV of the edge.", "The remaining notes are on the crystal's structure and ground state.", "The gap in r²SCAN is typically 20 to 30% too narrow, by our tests."], "structure": {"cell": {"a": 4.524, "c": 8.867}, "sites": [["Zn", "2a", 0, 0, 0], ["Ga", "4d", 0, 0.5, 0.25], ["Ge", "2b", 0, 0, 0.5], ["N", "8i", 0.234, 0.234, 0.3748]], "relaxed_in": "r²SCAN", "starting_structure": "a calculated one from the Alexandria database"}, "values": {"electron_mass_mₑ": 0.19, "electron_masses_by_direction_mₑ": {"in the ab plane": 0.19, "along c": 0.18}, "electron_density_of_states_mass_mₑ": 0.18, "effective_density_of_conduction_states_at_300_K_per_cm3": 2e+18, "conduction_bottom_at": "Γ", "distance_to_the_next_conduction_band_eV": 1.55, "hole_mass_mₑ": 0.95, "hole_masses_by_direction_mₑ": {"in the ab plane": 1.0, "along c": 0.85}, "hole_density_of_states_mass_mₑ": 1.3, "effective_density_of_valence_states_at_300_K_per_cm3": 3.5e+19, "valence_top_at": "Γ", "distance_to_the_next_valence_band_eV": 0.0}, "ground_state": {"method": "r²SCAN", "program": "dft", "energy_above_hull_meV_per_atom": 6, "magnetic_order": "none"}, "run_times": {"this_property": ["r²SCAN single point with band energies, 6 runs (8 atoms, 5×5×5 k-mesh): from 5 s (bands at 66 k-points) to 37 s (bands at 320 k-points) on 4 vCPUs (AMD EPYC), summing to 1.8 min.", "BoltzTraP2, band interpolation and Boltzmann transport (8 atoms, 4 bands, 655 irreducible k-points): 37 s on 4 vCPUs (AMD EPYC).", "Together these used 9.8 vCPU-minutes."]}}